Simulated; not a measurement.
{"material": "AgZn on 6H-SiC(000-1)", "family": "contacts to silicon carbide", "design": {"semiconductor": "6H-SiC", "face": "(000-1)", "contact": "AgZn"}, "name": "AgZn on 6H-SiC(000-1)", "semiconductor": "6H-SiC", "semiconductor_face": "(000-1)", "contact": "AgZn", "contact_structure": "relaxed from COD 9008800", "contact_space_group": "Pm-3m", "spin": "none, so any magnetic order is left out", "terminating_element": null, "segregated_element": null, "method": "Periodic cells of alternating semiconductor and contact, each with two interfaces and its own orientation of the contact, which takes the strain. The learned potential PET-MAD chose each cell's endings and arrangement. Our DFT code then relaxed all but the semiconductor's middle in r²SCAN (PAW, 480 eV). A barrier joins r²SCAN's Fermi level to the bulk's HSE06 band edges through the electrostatic potential in that middle, with spin–orbit coupling in the valence edge. It is the named face's, and the interface energy is the mean of that face's and the opposite one's. The interface energy is against the bulk semiconductor and the strained contact, whose strain energy is the learned potential's, at the chemical potentials given, which are in the middle of any range that is left free, and against the pure element for any added atoms. That with no reservoir has each cell at the potentials that favour it least, of those that the two crystals allow. A relaxation has settled once its forces are under 0.12 eV/Å and the next step promises under 0.03 eV, or once they are under 0.35 eV/Å and two steps have gained under 0.03 eV.", "check_against_measurements": {"summary": "This method failed its comparison with measurements on such contacts. Against 8 published barriers of cleanly laid or reacted contacts on bare 6H-SiC, it was 0.39 eV off (root mean square), and 0.18 eV too high on average. Seven more, on oxygen-covered 3C-SiC, were 0.71 eV too low. Over all 15, the difference between two contacts was 0.51 eV off, which is worse than the 0.41 eV of predicting none, and had the right sign in only 12 of 23 pairs that differ by 0.2 eV or more. Most compounds, and interface energies, are unchecked. The calculated gaps are 0.11 to 0.14 eV under the measured ones in Hara's thesis (Kyoto University). So these values are this method's, and aren't known to be a real contact's.", "properties": {}}, "notes": ["on this polar face the barrier is rough, as the potential's slope in the semiconductor's middle is followed in a straight line to the face", "every interface is clean and at 0 K; the search lets the outer 3 to 4 Å of each crystal mix, which for a reactive metal can take up most or all of the contact, as that may be only 11 Å thick", "the search is short and can miss the lowest arrangement, and the barriers have no image lowering or band bending", "the k-mesh is shifted to leave out the zone's centre, so states at a band's very edge aren't sampled; a negative barrier means that the Fermi level lies in the band, and its size is rough", "VASP supplied the band edges' small steps from the k-mesh to the true extrema, and the spin–orbit shift", "the search could add or remove outer atoms, so the element that meets the contact needn't be the one that usually ends this face"], "caution": "Some of these results are doubtful; see the notes after them.", "electron_barrier_eV": 2.43, "hole_barrier_eV": 0.48, "hse06_band_gap_eV": 2.91, "interface_energy_J_per_m2": 1.7, "interface_energy_with_no_reservoir_J_per_m2": 1.8, "values_are": "means over the cells", "cells_without_a_result": 0, "barrier_standard_error_eV": 0.26, "barrier_standard_error_is": "from these cells' scatter", "chemical_potentials_against_the_elements_eV": {"Si": -0.36, "C": -0.36, "Ag": -0.03, "Zn": -0.03}, "cells": [{"contact_face": "(111)", "contact_strains_percent": [5.8, 5.8], "area_angstrom2": 57.4, "formula": "C63Ag22Si63Zn26", "electron_barrier_eV": 2.68, "hole_barrier_eV": 0.23, "interface_energy_J_per_m2": 1.66, "rough_electron_barrier_at_the_opposite_face_eV": 1.43, "k_mesh": [4, 4, 1], "largest_force_eV_per_angstrom": 0.108, "relaxation_settled": true, "thickest_mixed_layer_angstrom": 0.0, "contact_atoms": 48, "contact_atoms_over_3.6_angstrom_from_the_semiconductors": 34, "structure_from_the_learned_potential": {"lattice_angstrom": [[6.153, 5.329, 0.0], [-7.692, 2.664, 0.0], [-2.65, 1.527, 36.809]], "species": ["Ag", "Ag", "Ag", "Zn", "Zn", "Ag", "Ag", "Ag", "Zn", "Zn", "Zn", "Zn", "Zn", "Si", "Si", "Si", "Si", "Si", "Si", "Si", "C", "C", "C", "C", "C", "C", "C", "Si", "Si", "Si", "Si", "Si", "Si", "Si", "C", "C", "C", "C", "C", "C", "C", "Si", "Si", "Si", "Si", "Si", "Si", "Si", "C", "C", "C", "C", "C", "C", "C", "Si", "Si", "Si", "Si", "Si", "Si", "Si", "C", "C", "C", "C", "C", "C", "C", "Si", "Si", "Si", "Si", "Si", "Si", "Si", "C", "C", "C", "C", "C", "C", "C", "Si", "Si", "Si", "Si", "Si", "Si", "Si", "C", "C", "C", "C", "C", "C", "C", "Si", "Si", "Si", "Si", "Si", "Si", "Si", "C", "C", "C", "C", "C", "C", "C", "Si", "Si", "Si", "Si", "Si", "Si", "Si", "C", "C", "C", "C", "C", "C", "C", "Si", "Si", "Si", "Si", "Si", "Si", "Si", "C", "C", "C", "C", "C", "C", "C", "Zn", "Zn", "Zn", "Zn", "Zn", "Ag", "Ag", "Ag", "Ag", "Ag", "Zn", "Ag", "Ag", "Zn", "Zn", "Zn", "Zn", "Ag", "Ag", "Ag", "Zn", "Zn", "Zn", "Ag", "Ag", "Ag", "Zn", "Zn", "Zn", "Ag", "Ag", "Ag", "Zn", "Zn", "Zn"], "cartesian_positions_angstrom": [[1.77, 1.605, -14.877], [3.546, 5.645, -14.881], [0.616, 6.093, -14.92], [-0.207, 3.503, -14.982], [-3.688, 2.781, -14.663], [-3.061, 5.359, -14.945], [1.499, 4.14, -12.97], [-0.346, 1.694, -12.946], [-3.334, 1.32, -12.644], [-4.373, 4.549, -12.754], [0.03, 7.592, -12.801], [-1.39, 4.498, -12.883], [4.598, 4.411, -12.793], [1.539, 4.435, -10.413], [-4.619, 4.46, -10.378], [-3.091, 1.773, -10.35], [-1.536, 4.455, -10.421], [-0.022, 1.769, -10.397], [-0.005, 7.125, -10.406], [4.62, 4.443, -10.38], [-0.005, 3.553, -9.778], [1.513, 6.209, -9.751], [3.074, 3.569, -9.743], [-3.08, 3.567, -9.751], [-6.158, 3.57, -9.755], [-1.532, 6.226, -9.757], [-1.548, 0.885, -9.727], [-0.002, 3.543, -7.883], [1.536, 6.209, -7.873], [3.077, 3.559, -7.868], [-3.083, 3.555, -7.87], [-1.53, 6.213, -7.876], [-6.156, 3.555, -7.872], [-1.54, 0.874, -7.858], [0.004, 5.321, -7.249], [-4.62, 2.658, -7.254], [1.54, 2.664, -7.243], [3.068, 5.328, -7.233], [-3.073, 5.331, -7.252], [-1.548, 2.659, -7.249], [-7.686, 2.657, -7.243], [-4.625, 2.664, -5.359], [-3.081, 5.335, -5.355], [-1.54, 2.66, -5.348], [0.005, 5.321, -5.351], [0.0, -0.01, -5.35], [1.537, 2.66, -5.35], [3.07, 5.328, -5.351], [-6.159, 3.551, -4.717], [3.069, 3.552, -4.718], [-3.086, 3.554, -4.727], [-1.535, 6.206, -4.718], [-1.542, 0.88, -4.718], [0.001, 3.544, -4.717], [1.537, 6.22, -4.718], [-6.153, 3.553, -2.831], [3.077, 3.553, -2.831], [-3.077, 3.553, -2.831], [-1.538, 6.217, -2.831], [-1.538, 0.888, -2.831], [0.0, 3.553, -2.831], [1.538, 6.217, -2.831], [0.0, 1.776, -2.204], [1.538, 4.441, -2.204], [-4.615, 4.441, -2.204], [4.615, 4.441, -2.204], [-3.077, 1.776, -2.204], [-1.538, 4.441, -2.204], [0.0, 7.105, -2.204], [0.0, 1.776, -0.317], [1.538, 4.441, -0.317], [-4.615, 4.441, -0.317], [4.615, 4.441, -0.317], [-3.077, 1.776, -0.317], [-1.538, 4.441, -0.317], [0.0, 7.105, -0.317], [-4.615, 2.664, 0.307], [-3.077, 5.329, 0.307], [-1.538, 2.664, 0.307], [0.0, 5.329, 0.307], [0.0, 0.0, 0.307], [1.538, 2.664, 0.307], [3.077, 5.329, 0.307], [-4.615, 2.664, 2.2], [-3.077, 5.329, 2.2], [-1.538, 2.664, 2.2], [0.0, 5.329, 2.2], [0.0, 0.0, 2.2], [1.538, 2.664, 2.2], [3.077, 5.329, 2.2], [0.0, 1.776, 2.831], [1.538, 4.441, 2.831], [-4.615, 4.441, 2.831], [4.615, 4.441, 2.831], [-3.077, 1.776, 2.831], [-1.538, 4.441, 2.831], [0.0, 7.105, 2.831], [-0.003, 1.778, 4.725], [1.544, 4.442, 4.728], [-4.616, 4.43, 4.724], [4.607, 4.435, 4.726], [-3.078, 1.777, 4.727], [-1.538, 4.435, 4.728], [-0.006, 7.103, 4.724], [-6.161, 3.551, 5.343], [3.074, 3.536, 5.341], [-3.079, 3.553, 5.35], [-1.544, 6.215, 5.342], [-1.538, 0.884, 5.343], [0.007, 3.553, 5.344], [1.533, 6.22, 5.349], [-1.54, 6.214, 7.255], [-3.078, 3.542, 7.256], [-6.152, 3.555, 7.254], [0.002, 3.543, 7.259], [3.072, 3.536, 7.258], [1.528, 6.21, 7.262], [-1.528, 0.88, 7.253], [1.532, 2.655, 7.867], [-3.069, 5.316, 7.867], [-0.014, 5.318, 7.862], [-1.539, 2.656, 7.852], [-4.621, 2.663, 7.851], [-7.68, 2.661, 7.863], [3.081, 5.321, 7.85], [-3.066, 5.323, 9.781], [1.519, 2.646, 9.811], [-1.529, 2.659, 9.782], [0.002, 5.306, 9.792], [-4.631, 2.66, 9.786], [-1.52, 7.987, 9.807], [3.081, 5.327, 9.759], [3.079, 3.55, 10.322], [-1.536, 0.878, 10.358], [-0.011, 3.547, 10.35], [1.542, 6.207, 10.352], [-3.076, 3.542, 10.332], [-6.15, 3.541, 10.383], [-1.532, 6.204, 10.381], [3.046, 3.471, 12.272], [-1.486, 0.881, 12.342], [1.714, 6.264, 12.311], [-3.183, 3.578, 12.296], [-1.359, 6.203, 12.368], [-0.256, 3.562, 12.517], [-6.175, 3.543, 12.621], [3.32, 4.977, 14.357], [-3.74, 4.946, 14.42], [-0.611, 1.505, 14.693], [0.7, 5.777, 14.511], [-3.399, 2.255, 14.528], [-1.649, 6.757, 14.842], [1.421, 3.129, 14.471], [-1.27, 4.079, 14.918], [-5.8, 3.311, 15.2], [3.504, 6.296, 16.93], [-0.7, 2.742, 17.282], [1.048, 7.087, 17.129], [-3.717, 6.378, 16.865], [-1.651, 8.144, 17.167], [1.261, 4.439, 16.682], [-3.186, 3.71, 16.867], [-1.124, 5.504, 17.475], [-5.691, 4.597, 17.598], [4.69, 6.342, 19.51], [0.559, 2.773, 19.736], [2.148, 7.16, 19.593], [-2.759, 6.359, 19.515], [-0.411, 7.87, 19.512], [2.367, 4.62, 19.031], [-2.219, 3.772, 19.484], [-0.121, 5.289, 20.268], [-4.705, 4.515, 20.137], [3.448, 6.494, 21.891]]}, "structure_relaxed_in_r2scan": {"lattice_angstrom": [[6.153, 5.329, 0.0], [-7.692, 2.664, 0.0], [-2.631, 1.492, 36.873]], "species": ["Ag", "Ag", "Ag", "Zn", "Zn", "Ag", "Ag", "Ag", "Zn", "Zn", "Zn", "Zn", "Zn", "Si", "Si", "Si", "Si", "Si", "Si", "Si", "C", "C", "C", "C", "C", "C", "C", "Si", "Si", "Si", "Si", "Si", "Si", "Si", "C", "C", "C", "C", "C", "C", "C", "Si", "Si", "Si", "Si", "Si", "Si", "Si", "C", "C", "C", "C", "C", "C", "C", "Si", "Si", "Si", "Si", "Si", "Si", "Si", "C", "C", "C", "C", "C", "C", "C", "Si", "Si", "Si", "Si", "Si", "Si", "Si", "C", "C", "C", "C", "C", "C", "C", "Si", "Si", "Si", "Si", "Si", "Si", "Si", "C", "C", "C", "C", "C", "C", "C", "Si", "Si", "Si", "Si", "Si", "Si", "Si", "C", "C", "C", "C", "C", "C", "C", "Si", "Si", "Si", "Si", "Si", "Si", "Si", "C", "C", "C", "C", "C", "C", "C", "Si", "Si", "Si", "Si", "Si", "Si", "Si", "C", "C", "C", "C", "C", "C", "C", "Zn", "Zn", "Zn", "Zn", "Zn", "Ag", "Ag", "Ag", "Ag", "Ag", "Zn", "Ag", "Ag", "Zn", "Zn", "Zn", "Zn", "Ag", "Ag", "Ag", "Zn", "Zn", "Zn", "Ag", "Ag", "Ag", "Zn", "Zn", "Zn", "Ag", "Ag", "Ag", "Zn", "Zn", "Zn"], "cartesian_positions_angstrom": [[1.814, 1.635, -14.849], [3.495, 5.542, -14.891], [0.601, 6.143, -14.902], [-0.287, 3.553, -14.995], [-3.56, 2.765, -14.7], [-3.016, 5.394, -14.965], [1.46, 4.131, -12.966], [-0.356, 1.718, -12.949], [-3.416, 1.258, -12.647], [-4.258, 4.567, -12.752], [0.034, 7.664, -12.77], [-1.387, 4.406, -12.856], [4.648, 4.404, -12.776], [1.545, 4.438, -10.403], [-4.61, 4.449, -10.38], [-3.083, 1.756, -10.357], [-1.538, 4.447, -10.425], [-0.026, 1.773, -10.389], [0.004, 7.115, -10.401], [4.617, 4.436, -10.39], [-0.004, 3.552, -9.783], [1.519, 6.208, -9.75], [3.075, 3.559, -9.759], [-3.072, 3.547, -9.777], [-6.16, 3.571, -9.78], [-1.532, 6.219, -9.775], [-1.541, 0.879, -9.739], [-0.004, 3.553, -7.872], [1.526, 6.211, -7.858], [3.072, 3.557, -7.864], [-3.076, 3.552, -7.873], [-1.537, 6.217, -7.875], [-6.16, 3.56, -7.87], [-1.539, 0.886, -7.855], [-0.008, 5.324, -7.246], [-4.62, 2.666, -7.259], [1.534, 2.667, -7.251], [3.071, 5.331, -7.245], [-3.078, 5.33, -7.258], [-1.54, 2.665, -7.251], [-7.69, 2.662, -7.25], [-4.617, 2.665, -5.35], [-3.077, 5.328, -5.352], [-1.539, 2.665, -5.349], [-0.004, 5.326, -5.347], [0.0, -0.002, -5.348], [1.536, 2.665, -5.349], [3.074, 5.329, -5.346], [-6.154, 3.553, -4.727], [3.076, 3.552, -4.726], [-3.078, 3.553, -4.727], [-1.54, 6.216, -4.725], [-1.539, 0.888, -4.726], [-0.002, 3.552, -4.724], [1.536, 6.217, -4.726], [-6.153, 3.553, -2.831], [3.077, 3.553, -2.831], [-3.077, 3.553, -2.831], [-1.538, 6.217, -2.831], [-1.538, 0.888, -2.831], [0.0, 3.553, -2.831], [1.538, 6.217, -2.831], [0.0, 1.776, -2.204], [1.538, 4.441, -2.204], [-4.615, 4.441, -2.204], [4.615, 4.441, -2.204], [-3.077, 1.776, -2.204], [-1.538, 4.441, -2.204], [0.0, 7.105, -2.204], [0.0, 1.776, -0.317], [1.538, 4.441, -0.317], [-4.615, 4.441, -0.317], [4.615, 4.441, -0.317], [-3.077, 1.776, -0.317], [-1.538, 4.441, -0.317], [0.0, 7.105, -0.317], [-4.615, 2.664, 0.307], [-3.077, 5.329, 0.307], [-1.538, 2.664, 0.307], [0.0, 5.329, 0.307], [0.0, 0.0, 0.307], [1.538, 2.664, 0.307], [3.077, 5.329, 0.307], [-4.615, 2.664, 2.2], [-3.077, 5.329, 2.2], [-1.538, 2.664, 2.2], [0.0, 5.329, 2.2], [0.0, 0.0, 2.2], [1.538, 2.664, 2.2], [3.077, 5.329, 2.2], [0.0, 1.776, 2.831], [1.538, 4.441, 2.831], [-4.615, 4.441, 2.831], [4.615, 4.441, 2.831], [-3.077, 1.776, 2.831], [-1.538, 4.441, 2.831], [0.0, 7.105, 2.831], [-0.001, 1.772, 4.723], [1.537, 4.437, 4.724], [-4.616, 4.438, 4.724], [4.615, 4.437, 4.724], [-3.077, 1.773, 4.723], [-1.54, 4.438, 4.724], [-0.0, 7.102, 4.723], [-6.154, 3.549, 5.346], [3.076, 3.548, 5.348], [-3.078, 3.549, 5.347], [-1.538, 6.214, 5.347], [-1.538, 0.884, 5.346], [-0.001, 3.549, 5.347], [1.538, 6.214, 5.345], [-1.536, 6.211, 7.242], [-3.077, 3.546, 7.242], [-6.157, 3.545, 7.242], [-0.002, 3.546, 7.243], [3.074, 3.544, 7.244], [1.539, 6.211, 7.238], [-1.538, 0.879, 7.24], [1.533, 2.654, 7.858], [-3.074, 5.323, 7.858], [0.003, 5.325, 7.858], [-1.541, 2.656, 7.856], [-4.618, 2.659, 7.856], [-7.691, 2.656, 7.863], [3.077, 5.323, 7.852], [-3.073, 5.324, 9.768], [1.525, 2.644, 9.777], [-1.529, 2.652, 9.768], [0.005, 5.312, 9.77], [-4.628, 2.657, 9.769], [-1.53, 7.985, 9.78], [3.08, 5.319, 9.757], [3.072, 3.541, 10.313], [-1.539, 0.872, 10.342], [-0.006, 3.545, 10.341], [1.548, 6.208, 10.34], [-3.077, 3.54, 10.323], [-6.153, 3.538, 10.368], [-1.535, 6.204, 10.355], [2.893, 3.417, 12.241], [-1.414, 0.861, 12.303], [1.676, 6.267, 12.297], [-3.158, 3.551, 12.275], [-1.273, 6.203, 12.314], [-0.2, 3.552, 12.532], [-6.161, 3.56, 12.604], [3.318, 4.981, 14.273], [-3.783, 4.946, 14.399], [-0.671, 1.513, 14.695], [0.7, 5.776, 14.528], [-3.433, 2.268, 14.52], [-1.664, 6.776, 14.791], [1.4, 3.148, 14.529], [-1.249, 4.1, 14.983], [-5.85, 3.278, 15.166], [3.52, 6.307, 16.941], [-0.702, 2.748, 17.306], [1.062, 7.122, 17.128], [-3.713, 6.384, 16.877], [-1.653, 8.134, 17.163], [1.326, 4.499, 16.676], [-3.183, 3.715, 16.926], [-1.12, 5.493, 17.467], [-5.719, 4.578, 17.526], [4.643, 6.33, 19.534], [0.555, 2.754, 19.74], [2.118, 7.19, 19.597], [-2.705, 6.363, 19.518], [-0.406, 7.96, 19.57], [2.387, 4.603, 19.06], [-2.188, 3.765, 19.567], [-0.082, 5.315, 20.187], [-4.688, 4.633, 20.054], [3.457, 6.535, 21.956]]}}, {"contact_face": "(111)", "contact_strains_percent": [3.9, 3.9], "area_angstrom2": 73.8, "formula": "C72Ag28Si76Zn32", "electron_barrier_eV": 2.17, "hole_barrier_eV": 0.74, "interface_energy_J_per_m2": 1.75, "rough_electron_barrier_at_the_opposite_face_eV": 1.14, "k_mesh": [4, 4, 1], "largest_force_eV_per_angstrom": 0.063, "relaxation_settled": true, "thickest_mixed_layer_angstrom": 0.0, "contact_atoms": 60, "contact_atoms_over_3.6_angstrom_from_the_semiconductors": 38, "structure_from_the_learned_potential": {"lattice_angstrom": [[9.23, 0.0, 0.0], [4.615, 7.993, 0.0], [-0.445, -0.521, 34.478]], "species": ["Ag", "Ag", "Ag", "Ag", "Ag", "Ag", "Ag", "Ag", "Zn", "Zn", "Zn", "Zn", "Zn", "Zn", "Zn", "Zn", "Si", "Si", "Si", "Si", "Si", "Si", "Si", "Si", "Si", "C", "C", "C", "C", "C", "C", "C", "C", "C", "Si", "Si", "Si", "Si", "Si", "Si", "Si", "Si", "Si", "C", "C", "C", "C", "C", "C", "C", "C", "C", "Si", "Si", "Si", "Si", "Si", "Si", "Si", "Si", "Si", "C", "C", "C", "C", "C", "C", "C", "C", "C", "Si", "Si", "Si", "Si", "Si", "Si", "Si", "Si", "Si", "C", "C", "C", "C", "C", "C", "C", "C", "C", "Si", "Si", "Si", "Si", "Si", "Si", "Si", "Si", "Si", "C", "C", "C", "C", "C", "C", "C", "C", "C", "Si", "Si", "Si", "Si", "Si", "Si", "Si", "Si", "Si", "C", "C", "C", "C", "C", "C", "C", "C", "C", "Si", "Si", "Si", "Si", "Si", "Si", "Si", "Si", "Si", "C", "C", "C", "C", "C", "C", "C", "C", "C", "Si", "Si", "Si", "Si", "Si", "Si", "Si", "Si", "Si", "C", "C", "C", "C", "C", "C", "C", "C", "C", "Si", "Si", "Si", "Zn", "Si", "Zn", "Zn", "Zn", "Zn", "Ag", "Ag", "Ag", "Zn", "Zn", "Ag", "Zn", "Ag", "Ag", "Ag", "Ag", "Zn", "Zn", "Zn", "Zn", "Ag", "Ag", "Ag", "Ag", "Zn", "Zn", "Zn", "Zn", "Ag", "Ag", "Ag", "Ag", "Zn", "Zn", "Zn", "Zn", "Ag", "Ag", "Ag", "Ag", "Zn", "Zn", "Zn", "Zn"], "cartesian_positions_angstrom": [[5.888, 5.642, -15.188], [8.109, 1.677, -15.115], [3.549, 1.672, -14.77], [10.469, 5.748, -14.969], [1.389, 1.554, -12.81], [3.698, 5.51, -13.237], [8.252, 5.342, -13.098], [6.018, 1.59, -13.059], [12.924, 8.13, -12.883], [10.649, 4.265, -12.771], [6.061, 6.9, -12.894], [8.395, 8.093, -12.666], [5.942, 4.211, -12.819], [3.716, 2.928, -12.5], [8.328, 2.795, -12.677], [10.656, 6.931, -12.6], [6.157, 7.103, -10.431], [6.15, 1.771, -10.425], [7.708, 4.44, -10.433], [4.604, 4.43, -10.414], [12.306, 7.117, -10.427], [9.211, 7.129, -10.382], [10.768, 4.438, -10.386], [9.231, 1.779, -10.388], [3.08, 1.764, -10.348], [10.765, 6.228, -9.775], [6.159, 3.552, -9.795], [1.535, 0.877, -9.752], [4.606, 6.214, -9.801], [7.69, 6.211, -9.776], [7.687, 0.892, -9.772], [4.627, 0.898, -9.729], [9.228, 3.554, -9.75], [3.074, 3.556, -9.733], [1.537, 0.886, -7.862], [4.612, 6.217, -7.889], [10.768, 6.226, -7.872], [7.692, 6.216, -7.876], [6.154, 3.555, -7.881], [7.69, 0.889, -7.871], [4.621, 0.893, -7.848], [9.229, 3.554, -7.863], [3.079, 3.556, -7.852], [6.151, 5.33, -7.265], [4.611, 7.99, -7.26], [7.694, 7.992, -7.252], [12.306, 5.337, -7.256], [9.23, 5.333, -7.255], [7.688, 2.666, -7.255], [4.621, 2.67, -7.246], [10.773, 7.996, -7.246], [1.538, 2.665, -7.249], [0.0, -0.001, -5.354], [1.539, 2.665, -5.348], [3.078, 5.332, -5.352], [3.077, -0.0, -5.349], [4.618, 2.668, -5.346], [6.154, 5.33, -5.356], [6.157, 0.001, -5.346], [7.692, 2.666, -5.351], [9.231, 5.33, -5.351], [7.694, 0.89, -4.722], [9.231, 3.553, -4.724], [10.769, 6.217, -4.722], [1.538, 0.888, -4.722], [3.077, 3.554, -4.723], [4.616, 6.218, -4.725], [4.616, 0.889, -4.722], [6.155, 3.554, -4.722], [7.692, 6.217, -4.725], [7.692, 0.888, -2.831], [9.23, 3.553, -2.831], [10.768, 6.217, -2.831], [1.538, 0.888, -2.831], [3.077, 3.553, -2.831], [4.615, 6.217, -2.831], [4.615, 0.888, -2.831], [6.153, 3.553, -2.831], [7.692, 6.217, -2.831], [6.153, 1.776, -2.204], [7.692, 4.441, -2.204], [9.23, 7.105, -2.204], [9.23, 1.776, -2.204], [10.768, 4.441, -2.204], [12.307, 7.105, -2.204], [3.077, 1.776, -2.204], [4.615, 4.441, -2.204], [6.153, 7.105, -2.204], [6.153, 1.776, -0.317], [7.692, 4.441, -0.317], [9.23, 7.105, -0.317], [9.23, 1.776, -0.317], [10.768, 4.441, -0.317], [12.307, 7.105, -0.317], [3.077, 1.776, -0.317], [4.615, 4.441, -0.317], [6.153, 7.105, -0.317], [0.0, 0.0, 0.307], [1.538, 2.664, 0.307], [3.077, 5.329, 0.307], [3.077, 0.0, 0.307], [4.615, 2.664, 0.307], [6.153, 5.329, 0.307], [6.153, 0.0, 0.307], [7.692, 2.664, 0.307], [9.23, 5.329, 0.307], [0.0, 0.0, 2.2], [1.538, 2.664, 2.2], [3.077, 5.329, 2.2], [3.077, 0.0, 2.2], [4.615, 2.664, 2.2], [6.153, 5.329, 2.2], [6.153, 0.0, 2.2], [7.692, 2.664, 2.2], [9.23, 5.329, 2.2], [6.153, 1.776, 2.831], [7.692, 4.441, 2.831], [9.23, 7.105, 2.831], [9.23, 1.776, 2.831], [10.768, 4.441, 2.831], [12.307, 7.105, 2.831], [3.077, 1.776, 2.831], [4.615, 4.441, 2.831], [6.153, 7.105, 2.831], [6.167, 1.775, 4.723], [7.695, 4.448, 4.726], [9.234, 7.095, 4.73], [9.219, 1.777, 4.726], [10.756, 4.448, 4.718], [12.308, 7.102, 4.747], [3.074, 1.767, 4.705], [4.627, 4.448, 4.718], [6.15, 7.094, 4.734], [7.694, 0.881, 5.377], [9.226, 3.555, 5.348], [10.772, 6.21, 5.378], [1.532, 0.883, 5.326], [3.076, 3.556, 5.294], [4.612, 6.208, 5.388], [4.619, 0.886, 5.315], [6.161, 3.554, 5.338], [7.693, 6.222, 5.37], [3.074, 3.556, 7.151], [1.507, 0.873, 7.208], [4.643, 0.881, 7.19], [9.201, 3.566, 7.257], [6.188, 3.566, 7.238], [7.691, 0.878, 7.318], [10.748, 6.218, 7.311], [7.696, 6.209, 7.299], [4.631, 6.211, 7.327], [7.69, 2.66, 7.86], [10.769, 2.663, 7.769], [4.62, 2.677, 7.759], [3.078, 0.042, 7.816], [9.223, 5.319, 7.88], [6.167, 5.314, 7.868], [0.013, -0.006, 7.899], [6.134, 0.003, 7.876], [3.07, 5.291, 7.903], [4.36, 2.625, 9.604], [1.845, 2.651, 9.612], [3.131, 0.534, 9.623], [7.671, 2.594, 9.873], [2.989, 4.824, 9.748], [9.251, 5.215, 9.906], [6.296, 5.124, 9.866], [5.841, 0.129, 9.893], [0.225, 0.055, 9.927], [7.586, 6.888, 11.383], [9.685, 2.588, 11.611], [5.62, 2.852, 11.691], [10.964, 6.112, 11.544], [7.632, 0.672, 11.661], [4.488, 5.805, 11.548], [2.95, 1.505, 12.248], [7.81, 4.416, 12.523], [5.223, 0.157, 12.822], [0.728, 0.058, 12.932], [2.741, 4.021, 13.013], [9.698, 2.959, 14.239], [12.278, 6.901, 13.704], [4.675, 2.568, 14.153], [7.526, 6.753, 14.011], [5.272, 5.24, 14.238], [2.421, 1.263, 14.867], [9.939, 5.638, 14.214], [7.274, 1.85, 14.094], [7.665, 4.317, 15.358], [4.961, 0.254, 15.519], [2.788, 4.118, 15.693], [0.083, 0.176, 15.548], [11.68, 6.865, 16.305], [9.97, 2.493, 16.874], [7.364, 6.809, 16.66], [5.424, 3.378, 16.55], [4.79, 5.876, 16.845], [3.452, 1.553, 17.195], [9.676, 5.25, 16.885], [7.311, 1.529, 16.767], [5.293, -0.185, 18.336], [7.771, 3.854, 18.232], [0.831, -0.015, 18.437], [3.009, 3.87, 18.392], [12.346, 6.543, 18.983], [9.967, 2.565, 19.476], [7.686, 6.512, 19.299], [5.375, 2.472, 19.072]]}, "structure_relaxed_in_r2scan": {"lattice_angstrom": [[9.23, 0.0, 0.0], [4.615, 7.993, 0.0], [-0.329, -0.911, 34.502]], "species": ["Ag", "Ag", "Ag", "Ag", "Ag", "Ag", "Ag", "Ag", "Zn", "Zn", "Zn", "Zn", "Zn", "Zn", "Zn", "Zn", "Si", "Si", "Si", "Si", "Si", "Si", "Si", "Si", "Si", "C", "C", "C", "C", "C", "C", "C", "C", "C", "Si", "Si", "Si", "Si", "Si", "Si", "Si", "Si", "Si", "C", "C", "C", "C", "C", "C", "C", "C", "C", "Si", "Si", "Si", "Si", "Si", "Si", "Si", "Si", "Si", "C", "C", "C", "C", "C", "C", "C", "C", "C", "Si", "Si", "Si", "Si", "Si", "Si", "Si", "Si", "Si", "C", "C", "C", "C", "C", "C", "C", "C", "C", "Si", "Si", "Si", "Si", "Si", "Si", "Si", "Si", "Si", "C", "C", "C", "C", "C", "C", "C", "C", "C", "Si", "Si", "Si", "Si", "Si", "Si", "Si", "Si", "Si", "C", "C", "C", "C", "C", "C", "C", "C", "C", "Si", "Si", "Si", "Si", "Si", "Si", "Si", "Si", "Si", "C", "C", "C", "C", "C", "C", "C", "C", "C", "Si", "Si", "Si", "Si", "Si", "Si", "Si", "Si", "Si", "C", "C", "C", "C", "C", "C", "C", "C", "C", "Si", "Si", "Si", "Zn", "Si", "Zn", "Zn", "Zn", "Zn", "Ag", "Ag", "Ag", "Zn", "Zn", "Ag", "Zn", "Ag", "Ag", "Ag", "Ag", "Zn", "Zn", "Zn", "Zn", "Ag", "Ag", "Ag", "Ag", "Zn", "Zn", "Zn", "Zn", "Ag", "Ag", "Ag", "Ag", "Zn", "Zn", "Zn", "Zn", "Ag", "Ag", "Ag", "Ag", "Zn", "Zn", "Zn", "Zn"], "cartesian_positions_angstrom": [[5.571, 6.479, -15.54], [7.901, 2.475, -15.232], [3.37, 2.151, -15.09], [10.381, 6.2, -15.036], [0.848, 1.114, -13.913], [3.636, 5.374, -13.845], [8.035, 4.906, -13.372], [5.879, 1.6, -13.251], [12.457, 7.714, -12.69], [10.531, 4.442, -12.805], [6.081, 6.773, -12.863], [7.773, 8.705, -12.655], [5.696, 4.2, -12.679], [3.438, 3.107, -12.526], [8.322, 2.444, -12.56], [9.644, 7.039, -12.753], [6.165, 7.089, -10.447], [6.179, 1.754, -10.432], [7.722, 4.436, -10.432], [4.652, 4.414, -10.364], [12.334, 7.108, -10.379], [9.268, 7.1, -10.398], [10.785, 4.432, -10.381], [9.205, 1.788, -10.384], [3.093, 1.741, -10.37], [10.802, 6.204, -9.75], [6.195, 3.53, -9.77], [1.523, 0.879, -9.798], [4.636, 6.192, -9.775], [7.712, 6.21, -9.802], [7.693, 0.88, -9.724], [4.645, 0.883, -9.756], [9.25, 3.562, -9.743], [3.097, 3.537, -9.755], [1.538, 0.881, -7.888], [4.63, 6.202, -7.874], [10.787, 6.208, -7.861], [7.706, 6.209, -7.892], [6.179, 3.54, -7.866], [7.696, 0.882, -7.85], [4.637, 0.884, -7.868], [9.243, 3.556, -7.857], [3.092, 3.545, -7.855], [6.171, 5.32, -7.259], [4.624, 7.981, -7.254], [7.699, 7.99, -7.27], [12.323, 5.32, -7.243], [9.241, 5.33, -7.246], [7.71, 2.658, -7.236], [4.633, 2.659, -7.248], [10.778, 7.983, -7.236], [1.55, 2.655, -7.252], [0.007, -0.006, -5.353], [1.544, 2.659, -5.351], [3.085, 5.325, -5.347], [3.08, -0.004, -5.361], [4.624, 2.661, -5.35], [6.162, 5.325, -5.356], [6.158, -0.005, -5.345], [7.699, 2.662, -5.344], [9.235, 5.329, -5.35], [7.698, 0.884, -4.722], [9.237, 3.551, -4.723], [10.775, 6.213, -4.721], [1.544, 0.884, -4.726], [3.083, 3.548, -4.724], [4.623, 6.213, -4.724], [4.618, 0.884, -4.725], [6.16, 3.551, -4.722], [7.696, 6.216, -4.725], [7.692, 0.888, -2.831], [9.23, 3.553, -2.831], [10.768, 6.217, -2.831], [1.538, 0.888, -2.831], [3.077, 3.553, -2.831], [4.615, 6.217, -2.831], [4.615, 0.888, -2.831], [6.153, 3.553, -2.831], [7.692, 6.217, -2.831], [6.153, 1.776, -2.204], [7.692, 4.441, -2.204], [9.23, 7.105, -2.204], [9.23, 1.776, -2.204], [10.768, 4.441, -2.204], [12.307, 7.105, -2.204], [3.077, 1.776, -2.204], [4.615, 4.441, -2.204], [6.153, 7.105, -2.204], [6.153, 1.776, -0.317], [7.692, 4.441, -0.317], [9.23, 7.105, -0.317], [9.23, 1.776, -0.317], [10.768, 4.441, -0.317], [12.307, 7.105, -0.317], [3.077, 1.776, -0.317], [4.615, 4.441, -0.317], [6.153, 7.105, -0.317], [0.0, 0.0, 0.307], [1.538, 2.664, 0.307], [3.077, 5.329, 0.307], [3.077, 0.0, 0.307], [4.615, 2.664, 0.307], [6.153, 5.329, 0.307], [6.153, 0.0, 0.307], [7.692, 2.664, 0.307], [9.23, 5.329, 0.307], [0.0, 0.0, 2.2], [1.538, 2.664, 2.2], [3.077, 5.329, 2.2], [3.077, 0.0, 2.2], [4.615, 2.664, 2.2], [6.153, 5.329, 2.2], [6.153, 0.0, 2.2], [7.692, 2.664, 2.2], [9.23, 5.329, 2.2], [6.153, 1.776, 2.831], [7.692, 4.441, 2.831], [9.23, 7.105, 2.831], [9.23, 1.776, 2.831], [10.768, 4.441, 2.831], [12.307, 7.105, 2.831], [3.077, 1.776, 2.831], [4.615, 4.441, 2.831], [6.153, 7.105, 2.831], [6.163, 1.772, 4.721], [7.692, 4.442, 4.729], [9.228, 7.093, 4.727], [9.218, 1.771, 4.726], [10.755, 4.444, 4.719], [12.306, 7.1, 4.739], [3.073, 1.766, 4.707], [4.626, 4.444, 4.718], [6.148, 7.093, 4.731], [7.688, 0.879, 5.365], [9.227, 3.547, 5.35], [10.768, 6.211, 5.365], [1.533, 0.882, 5.327], [3.075, 3.553, 5.297], [4.609, 6.206, 5.376], [4.615, 0.883, 5.317], [6.156, 3.547, 5.34], [7.688, 6.219, 5.368], [3.074, 3.551, 7.145], [1.513, 0.868, 7.206], [4.638, 0.871, 7.188], [9.201, 3.554, 7.258], [6.186, 3.554, 7.24], [7.689, 0.876, 7.295], [10.738, 6.216, 7.284], [7.685, 6.195, 7.29], [4.631, 6.207, 7.304], [7.688, 2.648, 7.858], [10.78, 2.655, 7.784], [4.613, 2.663, 7.769], [3.076, 0.029, 7.828], [9.22, 5.314, 7.862], [6.154, 5.301, 7.867], [0.01, -0.008, 7.864], [6.137, -0.004, 7.868], [3.06, 5.296, 7.879], [4.366, 2.597, 9.599], [1.88, 2.689, 9.609], [3.191, 0.435, 9.65], [7.658, 2.607, 9.866], [2.929, 4.901, 9.715], [9.235, 5.242, 9.865], [6.252, 5.102, 9.859], [5.828, 0.097, 9.888], [0.092, 0.078, 9.861], [7.193, 6.935, 11.502], [9.713, 2.236, 11.526], [5.534, 2.827, 11.7], [10.872, 6.104, 11.557], [7.586, 0.59, 11.734], [4.37, 5.969, 11.474], [2.792, 1.343, 12.657], [7.989, 4.363, 12.07], [5.191, 0.135, 12.825], [0.533, -0.008, 13.251], [2.794, 3.932, 12.81], [9.657, 2.82, 14.055], [12.289, 6.508, 13.935], [4.472, 2.362, 14.363], [7.675, 6.995, 14.167], [5.624, 4.861, 13.703], [2.06, 1.166, 15.435], [9.84, 5.482, 14.058], [7.074, 2.255, 13.977], [7.65, 4.595, 15.422], [5.645, -0.076, 15.486], [2.493, 3.925, 15.446], [-0.799, 0.618, 15.484], [12.282, 6.38, 16.712], [9.388, 2.81, 16.725], [7.736, 7.002, 17.023], [5.114, 4.172, 16.461], [5.49, 6.632, 15.631], [4.085, 1.7, 16.918], [9.837, 5.424, 16.808], [6.716, 2.069, 16.787], [5.435, -0.098, 18.325], [7.598, 4.303, 18.22], [0.601, 0.212, 17.82], [2.736, 3.787, 18.024], [12.254, 6.909, 19.316], [9.918, 2.629, 19.346], [7.647, 6.554, 19.703], [5.262, 2.82, 19.104]]}}], "notes_on_the_results": {"notes": ["at hole barriers under 0.48 eV the Fermi level is inside r²SCAN's own valence band, whose holes may hold the barrier up", "the search could add or remove atoms at the chemical potentials given, as if from a reservoir, and the interface energy includes what that gained; had the two crystals been their only source, with pure elements left over, the same cells would give 1.80 J/m², or less if those elements reacted in turn", "in cells 1 and 2 the thin contact has sheared, changed its structure or lost its order, as most atoms in its middle have left its crystal's sites, and the interface energy includes what that gained"]}, "run_times": ["structure search with the learned potential PET-MAD, 2 runs (174 to 208 atoms): 842 to 1,075 s each on 16 vCPUs (AMD EPYC).", "r²SCAN relaxation in our DFT code, 2 runs (174 to 208 atoms): 123 to 597 s each on 16 vCPUs (Intel Xeon).", "r²SCAN single point in our DFT code (174 atoms): 735 s on 16 vCPUs (Intel Xeon).", "r²SCAN single point in our DFT code (208 atoms): 311 s on 16 vCPUs (Intel Xeon)."]}